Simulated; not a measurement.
{"formula": "Zr3TiN4", "space_group": "R-3m", "property": "phonon-limited electrical resistivity", "method": {"name": "Harmonic phonons and their coupling to the electrons by linear response in r²SCAN, without spin–orbit coupling, and then the Boltzmann equation, whose result our own script scales to the converged plasma energy", "program": "dft", "known_error": "In our tests it gave 0.35 to 1.6 times the measured resistivities of 37 compounds, and typically 0.85 times."}, "notes": ["Zr and Ti are ordered here on sites with like surroundings, over which a real sample may mix them at random. The resistivity is the ordered model's. Scattering by disorder is left out, and can far outweigh the phonons', so the disordered alloy's may be many times higher.", "The mesh of phonons stands for a supercell 13 Å wide. The electrons' smearing of 0.4 eV, with which the phonons were calculated, can hide a weak charge-density wave. For the sums over the Fermi surface, the phonons and their coupling were interpolated onto a much denser mesh.", "The resistivity that is given without an axis is the inverse of the conductivity's mean over directions, the mean free path is a mean too, and the plasma energy a root mean square.", "In our tests on 20 superconductors, λ in r²SCAN was typically 1.5 times the value inferred from experiment."], "caution": "Some of these results are doubtful; see the notes after them.", "values": {"resistivity_300K_microohm_cm": 21, "resistivity_by_axis_300K_microohm_cm": {"a": 22, "c": 21}, "resistivity_rise_300K_percent_per_K": 0.42, "resistivity_77K_microohm_cm": 2.0, "resistivity_of_8nm_wire_along_best_of_three_axes_300K_microohm_cm": 31, "current_weighted_mean_free_path_300K_nm": 4.0, "drude_lifetime_300K_fs": 4.7, "electronic_thermal_conductivity_by_wiedemann_franz_300K_W_per_m_K": 34, "plasma_energy_eV": 7.0, "plasma_energy_by_axis_eV": {"a": 7.0, "c": 7.1}, "root_mean_square_fermi_speed_1e6_m_per_s": 0.79, "states_of_both_spins_at_fermi_level_per_eV_per_atom": 0.35, "electron_phonon_coupling_lambda": 0.83, "transport_electron_phonon_coupling": 1.04, "phonon_energy_below_which_half_of_the_transport_coupling_lies_meV": 25, "phonon_energy_below_which_half_of_the_resistivity_at_77K_lies_meV": 20}, "structure": {"cell": {"a": 3.188, "c": 31.149}, "sites": [["Zr", "3a", 0, 0, 0], ["Zr", "6c", 0, 0, 0.2471], ["Ti", "3b", 0, 0, 0.5], ["N", "6c", 0, 0, 0.1288], ["N", "6c", 0, 0, 0.3766]], "relaxed_in": "r²SCAN", "starting_structure": "a calculated one from the Alexandria database"}, "ground_state": {"method": "r²SCAN", "program": "dft", "energy_above_hull_meV_per_atom": 48, "magnetic_order": "none"}, "notes_on_the_results": {"notes": ["In μΩ cm, the resistivity is 1207 times the transport coupling, λ_tr, over the square of the plasma energy in eV, times 0.86 for how fully 300 K excites the phonons, and times 0.97 for the rest: the current favours the states that scatter least, and the bands change within kT of the Fermi level. The rise with temperature and the value at 77 K are by Ziman's formula, which at 77 K lay 10 to 80% above the full Boltzmann equation in our tests.", "The wire is a square one along c, the best of three directions at right angles, whose walls scatter every electron diffusely. Wires in other directions may differ: in our two tests on cubic metals, they gave up to 7% more in NiAl, and about twice as much in ReO₃.", "The mean free path isn't scaled to the converged plasma energy, and its convergence with the mesh for the Fermi surface wasn't checked. With an eighth of the points on the mesh for the Fermi surface, the resistivity comes out within 1%, and the wire's differs by under 1%. The full mesh's density of states is within 3% of the converged one. The phonons' own mesh wasn't refined. At q = (0, 0, 1.5) and q = (0.5, 0, 0.5) in the reciprocal axes of the cell that is given, where a distortion would double the primitive cell, the phonons are merely interpolated, so an instability there could be missed."]}, "run_times": {"this_property": ["r²SCAN single point, 2 runs (8 atoms): 6 s (1,024 k-points) and 8 s (98 k-points) on 4 vCPUs (AMD EPYC).", "r²SCAN relaxation (8 atoms, 432 k-points, 4 steps): 7 s on 4 vCPUs (AMD EPYC).", "r²SCAN DFPT electron–phonon coupling with its ground state, Boltzmann resistivity and Eliashberg equations (8 atoms, 432 k-points, 16-point q-mesh, 8,192-point fine k- and q-mesh): 11 min on 60 vCPUs (AMD EPYC).", "Together these used 11 vCPU-hours."]}}